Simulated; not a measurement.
{"material": "amorphous SiO₂/largely crystalline HfO₂ with an oxide layer of 75% In and 25% Ge", "family": "dipole layers between amorphous silica and largely crystalline hafnia", "design": {"dopant": "Ge", "codopant": "In", "share": 75}, "added_cations_1e14_per_cm2": {"Ge": 1.81, "In": 5.44}, "method": "Learned potentials made this structure. NEP89 quenched the two films, and PET-MAD relaxed them, and then, with every mass set to 25 u, melted the middle of the stack at 5000 K, held it at 3200 K for 4.5 ps, cooled it to 1400 K in 9 ps and then to 100 K, and relaxed it. r²SCAN at 500 eV (PAW, Γ point, dipole correction) then relaxed it for up to 12 steps, towards 0.12 eV/Å. Atoms tagged 0 stayed where the potentials put them, and those tagged 2 moved as one body. The undoped stacks' and crystalline oxides' values were calculated beforehand in the DFT code, with the same PAW files. A threshold shift is the vacuum step of a blank, which is the same stack with a layer of HfO₂, less this stack's.", "check_against_measurements": "This method missed its check: for six elements, differences between mean shifts were 0.32 V off, where 0.25 was allowed and predicting no change gives 0.44. That supports a large change's direction, and not its size. The other quantities are unchecked. No measured shift was compared for Ge. No measured shift was compared for In.", "limits": "There is no silicon channel, gate metal or fixed charge, and the layer was put at the interface by hand. The potentials have no explicit long-range electrostatics. PET-MAD's energies favour large dipoles more than r²SCAN's do, so it probably exaggerates differences between layers. The slab's free faces can set its gap. The melt's height is fixed by an assumed volume for each oxide, which the added thickness mostly repeats.", "note": "This is one small glass. Its step scatters from glass to glass by 0.6 to 1.2 V, depending on the layer, so only the mean of many is a prediction. A state's shares are as the DFT code divides it among the atoms, and another division would give other shares.", "zero_of_the_shifts": "The blank only adds HfO₂ to HfO₂, which should shift nothing, yet its vacuum step lies 0.26 ± 0.05 V from that of the stack with no layer, for an unknown cause. So the zero of these shifts is unsure by about that much, and those from the blank were mostly more negative than the measured ones. This layer's mean shift is negative from the blank and positive from the stack with no layer, so the calculation doesn't show which way it moves a threshold.", "threshold_shift_of_all_cells_V": {"mean": -0.143, "standard_error": 0.076, "cells": 127, "mean_from_the_stack_with_no_layer": 0.118}, "r2SCAN": {"vacuum_step_hafnia_less_silica_eV": -0.777, "slab_gap_eV": 3.065, "highest_filled_state_shares": {"O": 0.95, "Si": 0.0, "Hf": 0.05, "In": 0.0, "Ge": 0.0}, "lowest_empty_state_shares": {"O": 0.57, "Si": 0.03, "Hf": 0.07, "In": 0.27, "Ge": 0.05}, "threshold_shift_V": -1.045, "largest_force_left_eV_per_angstrom": 0.055, "dopants": {"Ge": {"effective_coordination_number": 3.98, "oxygen_bond_angstrom": 1.754, "share_of_its_oxygens_on_Si": 0.38, "share_of_its_oxygens_on_Hf": 0.38}, "In": {"effective_coordination_number": 4.93, "oxygen_bond_angstrom": 2.13, "share_of_its_oxygens_on_Si": 0.32, "share_of_its_oxygens_on_Hf": 0.68}}, "Si_O_Si_bridges": 40, "oxygens_on_one_Si": 16, "O_O_bonds": 0}, "structure_from_the_learned_potentials": {"cell_angstrom": [10.5, 10.5, 29.0], "elements": "O O Si O O O O O O Si Si Si Si O O Si O Si O O O Si Si O O Si O O Si O O O O Si O Si Si O O Si O O O O O O O O Si O O O Si O O O O Si Si Si Si O Si Si O O O O O Si O O Hf O O Hf O Hf Hf O O O Hf Hf O O Hf O Hf O Hf O O O Hf O Hf O O O O O Hf O O O O O O O O O O O O O O O O Hf O O Hf Hf O O O Hf O O Hf Hf O O O Hf O O Hf Hf O Hf Hf Hf In In O O O In Ge In O O In O O O O O O Ge O In O", "tags": "110010010100100011101110111010101001111001101001011001010110000100111010212121212121211122222212111112212222111211112111111211222211222212212122111111111111111111111", "positions_angstrom": [[4.374, 1.969, 10.983], [4.425, 8.091, 9.996], [0.344, 5.976, 6.247], [9.718, 9.804, 5.436], [3.363, 4.978, 13.882], [4.152, 6.838, 7.934], [7.251, 0.693, 5.32], [8.568, 5.801, 14.937], [0.529, 8.757, 7.554], [6.664, 10.294, 11.447], [0.458, 9.596, 8.927], [3.5, 6.407, 6.507], [4.849, 5.19, 13.22], [6.832, 5.11, 6.797], [0.654, 3.058, 7.979], [5.507, 4.121, 6.666], [6.707, 10.317, 9.83], [9.51, 8.838, 11.222], [7.47, 5.312, 9.103], [6.113, 8.684, 7.94], [1.928, 2.306, 10.202], [6.052, 4.456, 9.366], [9.484, 7.15, 14.73], [4.323, 5.068, 6.05], [0.145, 9.751, 12.065], [1.754, 9.491, 11.627], [4.747, 6.593, 12.334], [5.189, 3.599, 8.174], [0.587, 2.116, 9.301], [5.562, 2.706, 5.794], [6.062, 5.487, 14.249], [8.28, 10.356, 7.523], [6.686, 1.348, 12.027], [6.818, 10.139, 8.207], [4.544, 0.043, 5.404], [2.842, 1.837, 11.437], [3.035, 0.185, 16.112], [5.629, 9.438, 12.303], [9.544, 9.238, 9.664], [5.759, 1.071, 5.957], [3.595, 9.379, 7.554], [2.596, 6.171, 10.84], [6.573, 3.295, 10.361], [9.48, 6.137, 7.177], [10.415, 10.229, 15.207], [8.721, 3.647, 7.528], [3.735, 7.748, 5.545], [1.592, 9.152, 10.026], [0.486, 8.895, 5.92], [9.827, 2.388, 10.265], [9.82, 7.309, 11.494], [1.92, 6.02, 6.725], [4.563, 8.34, 8.358], [5.252, 3.755, 12.574], [1.916, 9.595, 5.476], [5.032, 5.455, 10.092], [0.292, 7.362, 5.351], [4.117, 6.635, 10.742], [5.745, 2.604, 11.543], [8.717, 0.44, 6.052], [3.476, 9.358, 5.926], [0.119, 4.393, 5.768], [10.071, 3.192, 6.763], [7.524, 4.74, 14.262], [9.642, 1.796, 6.05], [0.574, 0.648, 8.55], [3.862, 4.982, 17.108], [2.535, 2.531, 12.874], [4.004, 10.239, 14.908], [8.234, 5.179, 7.664], [8.194, 9.694, 11.836], [5.866, 0.78, 7.553], [6.764, 5.93, 22.153], [1.567, 3.205, 18.25], [5.016, 7.043, 21.862], [3.55, 7.0, 16.965], [6.763, 4.557, 23.625], [6.844, 10.059, 16.484], [1.517, 3.266, 23.253], [6.709, 5.593, 20.055], [3.266, 4.557, 23.624], [5.044, 6.965, 18.336], [8.516, 8.516, 23.249], [0.11, 9.26, 16.994], [1.518, 9.772, 21.667], [9.829, 7.481, 16.313], [9.048, 10.377, 13.752], [8.774, 2.933, 19.595], [3.264, 5.93, 22.151], [3.265, 9.807, 23.625], [10.266, 0.683, 22.149], [10.265, 4.56, 23.626], [3.266, 2.116, 23.68], [6.766, 7.366, 23.678], [1.492, 6.883, 19.532], [1.517, 4.521, 21.669], [10.307, 2.293, 18.598], [1.675, 6.516, 17.542], [9.868, 1.79, 13.519], [3.8, 1.093, 17.279], [9.721, 4.523, 17.778], [8.514, 4.521, 21.67], [8.516, 3.266, 23.253], [7.6, 0.413, 14.88], [10.266, 2.118, 23.677], [3.265, 7.366, 23.676], [5.016, 1.795, 21.863], [10.266, 7.369, 23.677], [1.3, 3.846, 15.319], [3.233, 5.765, 19.973], [10.229, 5.965, 20.023], [8.514, 9.771, 21.665], [6.147, 8.627, 15.332], [7.045, 8.298, 19.826], [2.277, 9.343, 16.699], [5.404, 9.763, 18.098], [8.515, 7.046, 21.862], [0.456, 6.568, 14.313], [6.971, 4.229, 17.989], [3.072, 3.072, 17.132], [6.736, 0.664, 20.011], [3.46, 0.601, 19.981], [4.732, 8.652, 13.979], [6.765, 0.68, 22.153], [4.44, 3.101, 18.742], [0.651, 0.625, 17.699], [10.265, 9.809, 23.619], [1.517, 8.516, 23.249], [5.015, 9.768, 21.668], [1.517, 1.798, 21.862], [8.527, 4.828, 19.444], [5.126, 1.189, 18.953], [5.016, 4.519, 21.667], [6.766, 2.116, 23.679], [6.766, 9.807, 23.624], [5.016, 8.514, 23.252], [8.855, 8.367, 13.967], [8.515, 1.797, 21.862], [3.265, 0.681, 22.153], [4.988, 5.032, 19.168], [1.515, 7.046, 21.861], [5.183, 8.554, 19.689], [10.265, 5.932, 22.153], [5.016, 3.265, 23.251], [0.277, 5.474, 16.363], [1.685, 10.137, 19.485], [8.563, 9.704, 17.483], [7.423, 3.452, 15.241], [10.234, 0.667, 20.003], [1.15, 6.633, 12.243], [7.51, 2.959, 16.905], [9.557, 3.254, 12.056], [2.24, 1.562, 15.632], [9.153, 2.158, 16.882], [8.445, 9.794, 19.588], [0.311, 8.566, 18.953], [2.954, 8.349, 19.419], [3.76, 7.31, 15.104], [2.38, 8.362, 12.567], [2.62, 0.299, 11.806], [0.721, 4.525, 12.546], [1.968, 3.97, 13.636], [8.019, 4.309, 12.802], [0.196, 1.834, 15.435], [6.476, 1.549, 17.227]]}, "structure_after_r2SCAN": {"cell_angstrom": [10.5, 10.5, 29.0], "elements": "O O Si O O O O O O Si Si Si Si O O Si O Si O O O Si Si O O Si O O Si O O O O Si O Si Si O O Si O O O O O O O O Si O O O Si O O O O Si Si Si Si O Si Si O O O O O Si O O Hf O O Hf O Hf Hf O O O Hf Hf O O Hf O Hf O Hf O O O Hf O Hf O O O O O Hf O O O O O O O O O O O O O O O O Hf O O Hf Hf O O O Hf O O Hf Hf O O O Hf O O Hf Hf O Hf Hf Hf In In O O O In Ge In O O In O O O O O O Ge O In O", "tags": "110010010100100011101110111010101001111001101001011001010110000100111010212121212121211122222212111112212222111211112111111211222211222212212122111111111111111111111", "positions_angstrom": [[4.447, 1.993, 10.918], [4.452, 8.111, 9.989], [0.344, 5.976, 6.247], [9.718, 9.804, 5.436], [3.468, 5.008, 13.793], [4.152, 6.838, 7.934], [7.251, 0.693, 5.32], [8.611, 5.938, 14.98], [0.529, 8.757, 7.554], [6.763, 10.313, 11.441], [0.458, 9.596, 8.927], [3.5, 6.407, 6.507], [4.964, 5.218, 13.165], [6.832, 5.11, 6.797], [0.654, 3.058, 7.979], [5.507, 4.121, 6.666], [6.764, 10.33, 9.825], [9.55, 8.85, 11.2], [7.493, 5.33, 9.098], [6.113, 8.684, 7.94], [1.982, 2.283, 10.15], [6.084, 4.455, 9.348], [9.654, 7.164, 14.724], [4.323, 5.068, 6.05], [0.222, 9.785, 11.974], [1.826, 9.468, 11.557], [4.859, 6.618, 12.285], [5.189, 3.599, 8.174], [0.611, 2.11, 9.293], [5.562, 2.706, 5.794], [6.162, 5.545, 14.201], [8.28, 10.356, 7.523], [6.742, 1.363, 12.013], [6.818, 10.139, 8.207], [4.544, 0.043, 5.404], [2.919, 1.806, 11.361], [3.473, 0.291, 16.042], [5.765, 9.407, 12.276], [9.546, 9.24, 9.643], [5.759, 1.071, 5.957], [3.595, 9.379, 7.554], [2.678, 6.141, 10.796], [6.641, 3.294, 10.324], [9.48, 6.137, 7.177], [10.788, 10.24, 15.043], [8.721, 3.647, 7.528], [3.735, 7.748, 5.545], [1.624, 9.12, 9.965], [0.486, 8.895, 5.92], [9.867, 2.382, 10.27], [9.84, 7.319, 11.457], [1.92, 6.02, 6.725], [4.563, 8.34, 8.358], [5.369, 3.771, 12.545], [1.916, 9.595, 5.476], [5.089, 5.466, 10.07], [0.292, 7.362, 5.351], [4.181, 6.646, 10.725], [5.812, 2.609, 11.507], [8.717, 0.44, 6.052], [3.476, 9.358, 5.926], [0.119, 4.393, 5.768], [10.071, 3.192, 6.763], [7.651, 4.842, 14.256], [9.642, 1.796, 6.05], [0.574, 0.648, 8.55], [4.353, 5.003, 17.066], [2.641, 2.495, 12.805], [4.41, 10.283, 14.839], [8.234, 5.179, 7.664], [8.289, 9.739, 11.844], [5.866, 0.78, 7.553], [7.31, 5.977, 22.037], [2.043, 3.247, 18.161], [5.561, 7.09, 21.746], [4.019, 7.026, 17.005], [7.308, 4.604, 23.509], [7.246, 10.083, 16.463], [2.062, 3.313, 23.137], [7.241, 5.682, 19.961], [3.811, 4.604, 23.508], [5.637, 6.951, 18.24], [9.061, 8.564, 23.133], [0.532, 9.301, 16.846], [2.063, 9.819, 21.55], [10.195, 7.51, 16.253], [9.318, 10.435, 13.692], [9.241, 2.983, 19.494], [3.809, 5.977, 22.034], [3.81, 9.854, 23.509], [10.811, 0.73, 22.033], [10.81, 4.607, 23.51], [3.811, 2.163, 23.563], [7.311, 7.413, 23.562], [1.994, 6.914, 19.425], [2.062, 4.568, 21.553], [10.742, 2.379, 18.44], [2.119, 6.5, 17.45], [10.113, 1.836, 13.472], [4.274, 1.106, 17.236], [10.196, 4.569, 17.691], [9.059, 4.568, 21.554], [9.061, 3.313, 23.136], [7.872, 0.458, 14.826], [10.811, 2.165, 23.561], [3.81, 7.413, 23.559], [5.561, 1.842, 21.746], [10.811, 7.416, 23.561], [1.419, 3.848, 15.13], [3.772, 5.852, 19.86], [10.752, 6.014, 19.91], [9.059, 9.818, 21.549], [6.498, 8.598, 15.384], [7.608, 8.372, 19.722], [2.644, 9.495, 16.618], [5.885, 9.783, 18.091], [9.06, 7.093, 21.745], [0.544, 6.469, 14.201], [7.408, 4.259, 17.94], [3.594, 3.101, 17.123], [7.3, 0.738, 19.908], [3.928, 0.626, 19.89], [5.105, 8.621, 14.043], [7.31, 0.728, 22.036], [4.924, 3.112, 18.72], [0.95, 0.734, 17.458], [10.81, 9.856, 23.502], [2.062, 8.564, 23.133], [5.56, 9.815, 21.552], [2.062, 1.845, 21.746], [9.031, 4.881, 19.347], [5.628, 1.202, 18.93], [5.562, 4.566, 21.551], [7.311, 2.163, 23.562], [7.311, 9.854, 23.508], [5.561, 8.561, 23.135], [9.099, 8.431, 13.976], [9.06, 1.844, 21.745], [3.81, 0.728, 22.037], [5.548, 5.035, 19.08], [2.06, 7.093, 21.744], [5.747, 8.479, 19.615], [10.81, 5.979, 22.037], [5.562, 3.312, 23.135], [0.703, 5.53, 16.246], [2.196, 10.175, 19.314], [9.0, 9.755, 17.366], [7.53, 3.525, 15.194], [10.794, 0.739, 19.866], [1.183, 6.616, 12.129], [7.876, 2.997, 16.81], [9.641, 3.285, 12.052], [2.713, 1.69, 15.586], [9.51, 2.271, 16.743], [8.998, 9.879, 19.474], [0.805, 8.633, 18.824], [3.487, 8.344, 19.068], [4.02, 7.361, 15.124], [2.369, 8.317, 12.497], [2.725, 0.259, 11.708], [0.874, 4.507, 12.354], [2.098, 3.98, 13.485], [8.186, 4.443, 12.801], [0.617, 1.819, 15.349], [6.89, 1.574, 17.191]]}, "run_times": ["melt and quench of 2 cells with the learned potential PET-MAD, 64 runs (165 atoms): 2,403 to 6,592 s each on 4 vCPUs (AMD EPYC, Intel Xeon).", "r²SCAN relaxation, 128 runs (165 atoms): 144 to 1,420 s each on 16 vCPUs (AMD EPYC, Intel Xeon).", "HSE06 single point, 4 runs (165 atoms): 436 to 690 s each on 16 vCPUs (AMD EPYC, Intel Xeon)."]}